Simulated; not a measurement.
{"formula": "Cs6H3IBr2", "space_group": "C2/m", "property": "spin–orbit splittings at the band edges", "method": {"name": "r²SCAN with spin–orbit coupling", "program": "dft", "known_error": "In our tests on 11 semiconductors with no atom heavier than tellurium, r²SCAN's split-off energies were typically 5% under the measured ones (in Carrier and Wei, arXiv:cond-mat/0403409), while its gaps are usually too narrow, and its spin splittings have had only one test against measurement (Sakano et al., arXiv:1205.3005)."}, "notes": ["The bands, and so the gap, were made self-consistent with spin–orbit coupling, with no atom moved.", "The crystal has an inversion, which with time reversal keeps every level twofold, so no band's spins are split.", "Coordinates of k are in the reciprocal axes of the conventional cell.", "The remaining notes are on the crystal's structure and ground state.", "The gap in r²SCAN+rVV10 is typically 20 to 30% too narrow, by our tests."], "structure": {"cell": {"a": 21.213, "b": 4.82, "c": 9.76, "beta": 104.16}, "sites": [["Cs", "4i", 0.1596, 0, 0.1006], ["Cs", "4i", 0.1794, 0, 0.5681], ["Cs", "4i", 0.4919, 0, 0.7851], ["H", "2a", 0, 0, 0], ["H", "4i", 0.3337, 0, 0.6705], ["I", "2c", 0, 0, 0.5], ["Br", "4i", 0.3334, 0, 0.1666]], "relaxed_in": "r²SCAN+rVV10", "starting_structure": "a calculated one from the Alexandria database"}, "values": {"r²SCAN_gap_without_the_coupling_eV": 3.41, "r²SCAN_gap_with_the_coupling_eV": 3.41, "valence_top_at": "zone-boundary point k = (0.5, 0.5, −0.5)", "conduction_bottom_at": "zone-boundary point k = (1, 0, −0.5)", "valence_spin_splitting_meV": 0, "valence_spin_splitting_coefficient_α_eV_Å": 0, "conduction_spin_splitting_meV": 0, "conduction_spin_splitting_coefficient_α_eV_Å": 0}, "ground_state": {"method": "r²SCAN+rVV10", "program": "dft", "energy_above_hull_meV_per_atom": 49, "magnetic_order": "none"}, "notes_on_the_results": {"notes": ["Without the coupling, the valence edge at the zone-boundary point k = (0.5, 0.5, −0.5) has three levels within 61 meV. With it, the second pair of levels there lies 45 meV lower than the first, and the third 63 meV lower. The closest fit to one threefold level has a split-off energy of 5.9 meV. That doesn't count as a value, since unrelated levels can fit so small an energy by chance.", "Without the coupling, the conduction edge isn't a threefold level that lies clear of the other bands, so it gets no split-off energy."]}, "run_times": {"this_property": ["r²SCAN single point, 2 runs (12 atoms): 12 s (24 k-points) and 16 s (96 k-points) on 4 vCPUs (Intel Xeon).", "r²SCAN single point with band energies, 2 runs (12 atoms, 24 k-points): 9 s (bands at 44 k-points) and 15 s (bands at 75 k-points) on 16 vCPUs (Intel Xeon).", "r²SCAN single point with band energies (12 atoms, 24 k-points, bands at 11 k-points): 19 s on 4 vCPUs (Intel Xeon).", "r²SCAN+SOC single point with band energies (12 atoms, 24 k-points, with a search for the band edges over many further k-points): 12 s on 16 vCPUs (Intel Xeon).", "Together these used 13 vCPU-minutes."]}}